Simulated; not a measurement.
{"formula": "CsUO3", "space_group": "Pm-3m", "property": "effective masses", "method": {"name": "r²SCAN+U without spin–orbit coupling or phonons, as the bare bands' conductivity masses, averaged over each edge's carriers at 300 K", "program": "The DFT code and BoltzTraP2 26.3.1"}, "notes": ["The distance to the next band is the least at one k-point, among the states within 0.1 eV of the edge.", "The moments are held in their order, which a real crystal may have lost at 300 K. Another order, even of nearly the same energy, can halve or double a heavy mass.", "Values are capped at 50 mₑ. A heavier mass is only rough, and the interpolation's noise can make it far too light.", "These masses can depend strongly on the U, and with the same U two codes differed by a quarter in one of our tests. Real carriers in such a crystal may hop as small polarons, which are left out.", "In reality an actinide's 5f bands are much changed by spin–orbit coupling and by correlation, which are left out, so the figures for any edge that is made of them are only a rough guide.", "The remaining notes are on the crystal's structure and ground state.", "The ground state's moments on uranium are the spins alone, without the orbital moments that spin–orbit coupling brings. The real moments on uranium, and their order, may be quite different, or they may vanish.", "In our tests on UO₂, CeO₂ and CeF₃, the gap in r²SCAN+U was about 1 to 3 eV too narrow (against the measured gaps in Chen and Kaltsoyannis, J. Phys. Chem. C 126, 11426, 2022; Lukens et al., Chemical Science, 2023; and Itoh et al., Journal of Luminescence, 2009).", "With spin–orbit coupling a gap in r²SCAN+U is usually too narrow, so it needn't be nearer the real one than the gap without.", "r²SCAN+U can choose the wrong magnetic order, or give one to a crystal that really has none."], "caution": "Some of these results are doubtful; see the notes after them.", "structure": {"cell": {"a": 4.39}, "sites": [["Cs", "1a", 0, 0, 0], ["U", "1b", 0.5, 0.5, 0.5], ["O", "3c", 0, 0.5, 0.5]], "relaxed_in": "r²SCAN+U (U = 1 eV on uranium)", "starting_structure": "a calculated one from the Materials Project"}, "values": {"electron_mass_mₑ": 1.9, "electron_density_of_states_mass_mₑ": 3.8, "effective_density_of_conduction_states_at_300_K_per_cm3": 1.9e+20, "distance_to_the_next_conduction_band_of_its_spin_eV": 0.0, "hole_mass_mₑ": "over 50", "hole_density_of_states_mass_mₑ": 50, "effective_density_of_valence_states_at_300_K_per_cm3": 8.9e+21, "distance_to_the_next_valence_band_of_its_spin_eV": 0.57}, "ground_state": {"method": "r²SCAN+U", "program": "dft", "energy_above_hull_meV_per_atom": 0, "magnetic_order": "antiferromagnetic"}, "notes_on_the_results": {"notes": ["Three bands of one spin meet at the conduction bottom, to within 5 meV.", "Holes: 420 mₑ in all directions. Their density-of-states mass, with all bands and valleys, is 49.9 mₑ. At the edge's own wavevector, the next band of its spin lies 1.19 eV lower. Among the states within 0.1 eV of the edge, that vertical distance falls to about 0.57 eV.", "The magnetic cell is twice as large as the crystal's primitive cell. That folds the bands, so the next band can be the same one, brought from another wavevector."], "on_the_method": {"known_error": "We have no test on magnets or on bands as narrow as its holes', whose masses depend strongly on the functional and the U, and whose real carriers often hop as small polarons."}}, "run_times": {"this_property": ["r²SCAN+U single point with band energies, 2 runs (10 atoms, 6×6×6 k-mesh, spin-polarised): 14 s (bands at 20 k-points) and 24 s (bands at 51 k-points) on 4 vCPUs (AMD EPYC).", "r²SCAN+U single point with band energies, 3 runs (10 atoms, 6×6×6 k-mesh, spin-polarised): from 12 s (bands at 111 k-points) to 24 s (bands at 320 k-points) on 16 vCPUs (AMD EPYC), summing to 58 s.", "BoltzTraP2, band interpolation and Boltzmann transport (10 atoms, 14 bands, 142 irreducible k-points): 9 s on 4 vCPUs (AMD EPYC).", "Together these used 19 vCPU-minutes."]}}